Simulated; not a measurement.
{"formula": "PtSnO4", "space_group": "I4_1md", "property": "surface energy and band edges", "of": {"face": "(2 1 1)", "terminations": ["O, with Pt at 0.37 Å, O at 0.73 Å, O at 0.86 Å and Sn at 1.02 Å beneath it as cut", "O, with Pt at 0.14 Å, O at 0.29 Å, O at 0.47 Å and Sn at 0.82 Å beneath it as cut"]}, "method": {"name": "r²SCAN on a slab, with HSE06 for the band edges that are marked so", "program": "dft", "known_error": "In our tests on ten faces, ionisation energies were on average 0.4 eV off in HSE06 and 0.8 in r²SCAN, and up to 1.1 and 1.7 too low (MgO), and seven faces' affinities 0.3 and 0.4 eV off on average, and up to 0.9 and 1.2; the surface energy is untested."}, "notes": ["The band edges are the crystal's own, and leave out the face's states in the gap, which either side may hold.", "The cut parts a slightly buckled plane of atoms, and a face that ends in the whole plane can have very different values.", "The cut breaks 7.7 Pt–O (2.00 to 2.04 Å) and 7.7 Sn–O (2.03 to 2.07 Å) bonds per nm², for the two new faces together.", "The slab's two sides differ, so its energy and stress are their means, and any pair of numbers is in the order of the terminations.", "The slab is bare and stoichiometric. A learned potential (PET-OMat) chose its cut and starting positions, from which r²SCAN relaxed it, with its middle held. A reconstruction may have been missed.", "The values leave out spin–orbit coupling.", "The remaining notes are on the crystal's structure and ground state.", "In our tests on compounds of Rh, Ir, Pd, Pt or Au with oxygen or a halogen, the gap in r²SCAN was typically 30 to 50% narrower than HSE06's, which may itself be too wide."], "caution": "Some of these results are doubtful; see the notes after them.", "values": {"mean_surface_energy_J_per_m2": 1.91, "ionisation_energy_eV": [6.8, 6.53], "electron_affinity_eV": [5.55, 5.27], "ionisation_energy_hse06_eV": [7.42, 7.43], "electron_affinity_hse06_eV": [4.8, 4.8], "empty_surface_states_below_conduction_bottom_eV": 0.88, "mean_tensile_surface_stress_averaged_over_directions_N_per_m": 0.5, "outer_atoms_move_out_from_slab_middle_A": [{"O": -0.15}, {"O": -0.17}]}, "structure": {"cell": {"a": 6.564, "c": 6.4}, "sites": [["Pt", "4a", 0, 0, 0], ["Sn", "4a", 0, 0, 0.4945], ["O", "8b", 0, 0.3073, 0.0001], ["O", "8b", 0, 0.309, 0.4929]], "relaxed_in": "r²SCAN", "starting_structure": "a calculated one, made by putting other elements into a structure from the Materials Project or the Crystallography Open Database and relaxing it with the learned potential PET-OMat", "slab": {"atoms": 72, "thickness_A": 16.0, "surface_cell": {"a": 5.64, "b": 9.17, "gamma": 91.2}}}, "ground_state": {"method": "r²SCAN", "program": "dft", "energy_above_hull_meV_per_atom": 18, "magnetic_order": "none"}, "notes_on_the_results": {"notes": ["Relaxing forms new Pt–O bonds of 2.12 Å in place of severed ones.", "The slab has a gap of at most 0.2 eV, because its faces have states of their own or charge passes between them. Moments or a larger reconstruction could widen the gap and lower the energy.", "The surface stress isn't converged with thickness: a thinner slab gives 0.0 N/m.", "Another cut of this face, which the learned potential puts about as low or lower, wasn't calculated to the end or failed a check."]}, "run_times": {"this_property": ["The learned potential PET-OMat, first guess at the structure, which DFT may not use (12 atoms): 11 s on 4 vCPUs (AMD EPYC).", "The learned potential PET-OMat, screening and relaxations of candidate slabs, 4 runs (at most 128 atoms): from 80 s (1 face) to 6.6 min (13 faces) on 16 vCPUs, summing to 13 min.", "r²SCAN relaxation in a fixed cell, 8 runs (cell with vacuum): from 21 s (48 atoms, 9 k-points, 6 steps) to 6.3 min (72 atoms, 28 k-points, 13 steps) on 16 vCPUs, summing to 14 min.", "r²SCAN single point, 20 runs: from 20 s (60 atoms, 16 k-points, cell with vacuum) to 7.5 min (120 atoms, 50 k-points, cell with vacuum) on 16 vCPUs, summing to 38 min.", "r²SCAN single point, 5 runs: from 9 s (12 atoms, 200 k-points) to 34 s (24 atoms, 48 k-points) on 4 vCPUs, summing to 1.8 min.", "r²SCAN single point with band energies, 3 runs (cell with vacuum): from 84 s (60 atoms, 25 k-points, bands at 38 k-points) to 7.1 min (72 atoms, 60 k-points, bands at 22 k-points) on 16 vCPUs (Intel Xeon), summing to 10 min.", "r²SCAN single point with band energies, 2 runs (12 atoms, bands at 1 k-point): 6 s (4×4×4 k-mesh) and 7 s (5×5×5 k-mesh) on 4 vCPUs (Intel Xeon).", "HSE06 single point with band energies (12 atoms, 5×5×5 k-mesh, bands at 4 k-points): 30 s on 16 vCPUs (Intel Xeon).", "HSE06 single point, 3 runs (cell with vacuum): from 42 s (36 atoms, 9 k-points) to 3.6 min (48 atoms, 16 k-points) on 16 vCPUs (Intel Xeon), summing to 7.6 min.", "Together these used 22 vCPU-hours.", "These runs were for 6 cuts of its faces together."]}}